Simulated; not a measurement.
{"formula": "C8H12FeN2O4S", "space_group": "Pmc2_1", "property": "effective masses", "method": {"name": "r²SCAN+rVV10 without spin–orbit coupling or phonons, as the bare bands' conductivity masses, averaged over each edge's carriers at 300 K", "program": "The DFT code and BoltzTraP2 26.3.1", "known_error": "We have no test on magnets or on bands as narrow as its electrons' and holes', whose masses depend strongly on the functional, and whose real carriers often hop as small polarons."}, "notes": ["A carrier's mass is the harmonic mean over directions.", "The distance to the next band is the least at one k-point, among the states within 0.1 eV of the edge.", "The moments are held in their order, which a real crystal may have lost at 300 K. Another order, even of nearly the same energy, can halve or double a heavy mass.", "Values are capped at 50 mₑ. A heavier mass is only rough, and the interpolation's noise can make it far too light.", "The remaining notes are on the crystal's structure and ground state.", "Without a U, the gap in r²SCAN+rVV10 of a compound with moments on an open d shell can be several times too narrow.", "r²SCAN+rVV10 can choose the wrong magnetic order, or give one to a crystal that really has none."], "caution": "Some of these results are doubtful; see the notes after them.", "structure": {"cell": {"a": 10.848, "b": 4.837, "c": 9.603}, "sites": [["N", "4c", 0.3438, 0.0664, 0], ["H", "2a", 0, 0.1346, 0.3644], ["H", "2a", 0, 0.6078, 0.2161], ["H", "4c", 0.1977, 0.4216, 0.1311], ["H", "4c", 0.2158, 0.2166, 0.422], ["H", "4c", 0.2382, 0.0793, 0.8206], ["H", "4c", 0.3376, -0.025, 0.6037], ["H", "4c", 0.364, 0.2717, -0.0058], ["Fe", "2b", 0.5, 0.1516, 0.4154], ["C", "2a", 0, 0.0313, 0.9408], ["C", "2a", 0, 0.4457, 0.1379], ["C", "4c", 0.1122, 0.1329, 0.989], ["C", "4c", 0.1118, 0.3421, 0.089], ["C", "4c", 0.2276, 0.0076, 0.9281], ["O", "2b", 0.5, 0.1064, 0.7474], ["O", "2b", 0.5, 0.4506, 0.5696], ["O", "4c", 0.3897, 0.4596, 0.286], ["S", "2b", 0.5, 0.4102, 0.7236]], "relaxed_in": "r²SCAN+rVV10", "starting_structure": "a measured one from the Crystallography Open Database"}, "values": {"electron_mass_mₑ": 27, "electron_masses_by_direction_mₑ": {"along c": 8.9, "along b": "over 50", "along a": "over 50"}, "electron_density_of_states_mass_mₑ": 16, "effective_density_of_conduction_states_at_300_K_per_cm3": 1.6e+21, "distance_to_the_next_conduction_band_of_its_spin_eV": 0.0, "hole_mass_mₑ": "over 50", "hole_masses_by_direction_mₑ": {"along c": "over 50", "along a": "over 50", "along b": "over 50"}, "hole_density_of_states_mass_mₑ": 26, "effective_density_of_valence_states_at_300_K_per_cm3": 3.4e+21, "distance_to_the_next_valence_band_of_its_spin_eV": 0.0}, "ground_state": {"method": "r²SCAN+rVV10", "program": "dft", "energy_above_hull_meV_per_atom": 163, "magnetic_order": "antiferromagnetic"}, "notes_on_the_results": {"notes": ["Electrons: 8.87 mₑ along c, 4600 along b and 6200 along a, with a harmonic mean of 26.5. Their density-of-states mass, with all bands and valleys, is 16.2 mₑ. At the edge's own wavevector, the next band of its spin lies 0.02 eV higher. Among the states within 0.1 eV of the edge, that vertical distance falls to zero.", "Holes: 1900 mₑ along c, 18000 along a and 20000 along b, with a harmonic mean of 4800. Their density-of-states mass, with all bands and valleys, is 26.4 mₑ. At the edge's own wavevector, the next band of its spin lies 0.01 eV lower. Among the states within 0.1 eV of the edge, that vertical distance falls to zero.", "The gap of these bands, 1.32 eV, is well under HSE06's, 3.93, but HSE06 can overstate the gaps of such compounds, so either may be the nearer.", "The magnetic cell is twice as large as the crystal's primitive cell. That folds the bands, so the next band can be the same one, brought from another wavevector.", "The interpolation failed our checks on a uniform k-mesh of 75 points, so these masses are from one of 144, with any finer points near the band edges.", "A check of the slopes at some points suggests that the interpolation makes the holes about 7% too light."]}, "run_times": {"this_property": ["r²SCAN+rVV10 single point with band energies, 9 runs (112 atoms, 36 k-points, spin-polarised): from 2.4 min (bands at 18 k-points) to 15 min (bands at 320 k-points) on 16 vCPUs (AMD EPYC), summing to 73 min.", "BoltzTraP2, band interpolation and Boltzmann transport, 2 runs (112 atoms, 12 bands): 4 s (18 irreducible k-points) and 4 s (302 irreducible k-points) on 4 vCPUs (AMD EPYC).", "Together these used 20 vCPU-hours."]}}